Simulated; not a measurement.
{"fragment": "SiH2I", "formula": "SiH2I", "covered_by": "Cl*, 14 in the cell, or 8.8 a nm²", "face": "MnP-type RhSi(011)", "about": "Part of a network of reactions for the thermal atomic layer deposition of RhSi on itself. The slab was cut from the crystal at rev-vdW-DF2's lattice (a = 5.570, b = 3.107, c = 6.393 Å), and is 7.0 Å thick, with its lowest 50% of atoms held and Si outermost. In rev-vdW-DF2 it had the lowest surface energy of 38 endings of 9 low-index faces that aren't polar, each in its smallest cell, at chemical potentials midway between those of the film's equilibria with its two neighbouring solids. In rev-vdW-DF2's tests of this slab with Cl, CO and an adatom, a finer k-mesh than the energies' moved an energy of adsorption by up to 0.02 eV (1.2%), and more held layers by 0.05 eV (3.8%), where the percentages are of those energies' mean size. The film is taken to be this form of the crystal, though it may grow in another, or be amorphous.", "method": "Plane-wave PAW DFT in our DFT code. rev-vdW-DF2 made the structures and vibrations, from starts that learned potentials proposed, and r²SCAN+rVV10, optB88-vdW and RPBE are single points on those structures. optB88-vdW is close kin to rev-vdW-DF2, so their agreement shows little. RPBE has no dispersion, so it binds large fragments too weakly, to the slab and to each other. A star marks what is adsorbed. Energies are electronic, with no zero-point energy unless they say so. PET-MAD ran with D3 dispersion. The slab is Rh48Si48, with its lowest 48 atoms held, in a cell of 1.58 nm² by 22.5 Å, with a dipole correction. Its k-mesh is 2×2 shifted for structures and 2×2 shifted for energies, which are extrapolated from a Gaussian smearing of 0.2 eV. Each energy had a search for lower electronic states. rev-vdW-DF2's also tested for a magnet, and the other methods have spin only where it found one. In a bond or a structure the slab's atoms are marked (s) and the layer's (l), and z is from the slab's highest atom under the layer alone. Atoms count as bonded within 1.22 times the sum of their covalent radii plus 0.1 Å, and hollows of different stacking aren't told apart. Wavenumbers are with the slab held still, so by the reduced mass the stretch of a bond to one of its atoms is too low, by up to about half where that atom is much the lighter. The layer is held still too, so the stretch of a heavy atom's bond to one of its light atoms can be several times too low. The layer's copies are spectators, and whatever the equation names is added to them. Every structure has that same count, which stay whole on the slab but are arranged anew, and its energy is taken against the layer alone, as its own search arranged it, which needn't be the lowest way. What is added can squeeze the spectators into the rest of a small cell, which can cost more than on a wide face at this coverage. Only a metal atom that is added, bare or in a complex, may bond to spectators, and not if one of its ligands is their like. Any other bond to one counts as another species, and so as another step. Whether such a layer would form, or last at a process's temperature, isn't tested here.", "the_layer_alone_in_rev-vdW-DF2": {"copies_by_their_bonds": {"Cl to 1 Si": 8, "Cl to 2 Rh": 6}}, "known_errors": ["Against 9 binding energies of H, O and small molecules on Ru, Rh and Ir, derived from measurements, the mean absolute error was 0.33 eV (29% of the mean size) in rev-vdW-DF2, 0.49 (43%) in r²SCAN+rVV10, 0.33 (29%) in optB88-vdW and 0.29 (25%) in RPBE. In rev-vdW-DF2, all of them were too strong. RPBE's error is mostly that of NH₃ and two alkanes, which it binds too weakly or not at all. In rev-vdW-DF2, 7 differences between them of over 0.2 eV (0.61 on average) were 25% off, and 100% had the right sign. So rev-vdW-DF2 missed our pass mark (0.2 eV and 25%, with differences under 50% off and 85% right in sign). Trends between faces are barely tested. No measured case had a halogen, a precursor or a large ligand, or was on Mo or a compound.", "That check is of clean faces. Among spectators only two values were checked, water's binding among O on Ru and CO's barrier to burning among O on Rh (with 0.44 of a layer, against the measured 0.5), and the mean absolute error was 0.18 eV (20% of the mean size) in rev-vdW-DF2, 0.33 (37%) in r²SCAN+rVV10, 0.18 (21%) in optB88-vdW and 0.27 (30%) in RPBE. These are too few for a pass.", "A lower arrangement may exist. A fragment that is no step's reactant has seldom had such a start.", "Of 161 random states and tops on covered faces, a search twice as long from another seed found one lower by over 0.1 eV for 29 (18%), by 1.12 eV at most, and only a higher one for 25. It found one for 1 of the 2 that had none.", "In 14 random cases with no spin in the narrower cells, VASP's r²SCAN+rVV10 gave the saddles' heights over their two ends within 0.008 eV of this program's on average (1.0% of their mean size), and 0.04 eV at worst."], "search": "The learned potential PET-MAD relaxed 64 starts, and then 32 changes to the lowest. Some were set aside, as it bonded to a spectator (15 starts); it broke up (8 starts); a spectator rose out of contact with the slab (4 starts). Another learned potential relaxed the lowest again. DFT relaxed 3 of the proposed structures.", "reaction": "SiH4(g) + HI(g) → SiH2I* + 1.5 H2(g)", "its_energy_eV": {"covered": {"rev-vdW-DF2": -2.02, "r²SCAN+rVV10": -2.1, "optB88-vdW": -1.81, "RPBE": -0.24, "range": "1.86 eV, 121% of their mean size (0.29 eV without RPBE)", "signs": "agree"}, "clean": {"rev-vdW-DF2": -2.32, "r²SCAN+rVV10": -2.48, "optB88-vdW": -2.23, "RPBE": -1.46}}, "rise_from_the_clean_face_eV": {"rev-vdW-DF2": 0.3, "r²SCAN+rVV10": 0.38, "optB88-vdW": 0.42, "RPBE": 1.22, "range": "0.92 eV, 159% of their mean size (0.12 eV without RPBE)", "signs": "agree"}, "in_rev-vdW-DF2": {"bonded": "Si to 2 Rh; H to 1 Rh; I to 2 Rh", "bonded_on_the_clean_face": "Si to 2 Rh; H to 1 Rh; I to 1 Si", "bonds_to_the_slab_Å": {"Si1–Rh(s)": [2.32, 2.38], "H2–Rh(s)": [1.71], "I4–Rh(s)": [2.69, 2.79]}, "own_bonds_Å": {"Si1–H2": 1.74, "Si1–H3": 1.48, "Si1–I4": 2.76}, "bader_charge_e": 0.7, "bader_charges_e": {"Si1": 1.64, "H2": -0.33, "H3": -0.58, "I4": -0.03}, "work_function_eV": {"the_layer_alone": 6.07, "with_it": 5.74}, "wavenumbers_cm-1": "81 107 126 197 240 326 461 567 625 1030 1624 2188", "to_the_nearest_spectators_Å": ["H2–Cl(l) 2.65", "H2–Cl(l) 3.02", "Si1–Cl(l) 3.29"], "structure_Å": "Si1 0.00 0.00 0.98; H2 0.45 -1.68 0.96; H3 -0.37 -0.05 2.42; I4 1.71 2.13 1.37; Rh(s) -1.09 0.48 -1.01; Rh(s) 0.99 -1.43 -0.64; Rh(s) 3.17 1.93 -0.99; Rh(s) 0.52 2.99 -0.88; Cl(l) 1.51 -3.82 2.12; Cl(l) -1.87 -3.61 1.04; Cl(l) -1.74 2.57 2.07"}, "run_times": ["a search for a fragment's layers with the learned potential PET-MAD (116 atoms): 2,883 s on 16 vCPUs (AMD EPYC).", "anneals by molecular dynamics, and relaxations with a learned potential, and not DFT (110 atoms): 41 s on one shared H100.", "relaxations with a learned potential, and not DFT, 2 runs (110 to 114 atoms): 1 s each on one shared H100.", "rev-vdW-DF2 relaxation of a slab in our DFT code, 8 runs (110 to 114 atoms): 100 to 175 s each on 16 vCPUs (AMD EPYC, Intel Xeon).", "rev-vdW-DF2 single point on a slab in our DFT code, with a search for lower electronic states, 3 runs (110 to 114 atoms): 50 to 487 s each on 16 vCPUs (AMD EPYC, Intel Xeon).", "a search for a fragment's poses with the learned potential PET-MAD (100 atoms): 151 s on 16 vCPUs (Intel Xeon).", "a search for a fragment's poses among spectators with the learned potential PET-MAD (114 atoms): 388 s on 16 vCPUs (Intel Xeon).", "r²SCAN+rVV10 single point on a slab in our DFT code, with a search for lower electronic states, 2 runs (110 to 114 atoms): 154 to 178 s each on 16 vCPUs (AMD EPYC).", "optB88-vdW single point on a slab in our DFT code, with a search for lower electronic states, 2 runs (110 to 114 atoms): 41 to 42 s each on 16 vCPUs (AMD EPYC).", "RPBE single point on a slab in our DFT code, with a search for lower electronic states, 2 runs (110 to 114 atoms): 32 to 56 s each on 16 vCPUs (AMD EPYC, Intel Xeon).", "rev-vdW-DF2 force constants of an adsorbate by finite differences in our DFT code (114 atoms): 763 s on 16 vCPUs (AMD EPYC)."]}